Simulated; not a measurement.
{"formula": "Ta", "space_group": "Im-3m", "property": "the elastic constants, and the bulk, shear and Young's moduli", "method": {"name": "small strains, starting from the crystal as relaxed in AM05", "program": "VASP 6.6.1", "run_in": "AM05", "as_run": ["VASP strained the relaxed crystal, in AM05."], "in_general": "The cell is strained slightly along each independent direction, its atoms are relaxed, and the elastic constants are read from the stresses, in the ground state's own method and magnetic order. The moduli are Hill's means for a dense polycrystal at 0 K. They say how a perfect crystal gives at first, and nothing of when it yields or breaks. Our DFT code, VASP or ABINIT gives the forces and stresses, and our own scripts fit the constants to them. Outside our DFT code they also relax the atoms, and they correct VASP's stress for its cutoff."}, "notes": ["VASP strained the relaxed crystal, in AM05."], "values": {"bulk_modulus_in_GPa": 209, "shear_modulus_in_GPa": 68, "Young's_modulus_in_GPa": 185}, "structure": {"cell": {"a": 3.277}, "sites": [["Ta", "2a", 0, 0, 0]], "relaxed_in": "AM05", "starting_structure": "a measured one from the Crystallography Open Database"}, "notes_on_the_results": {"notes": ["Elastic constants in GPa (atoms relaxed under strains of about 2%): C₁₁ = 283, C₁₂ = 172, C₄₄ = 79.1.", "A polycrystal, by Hill's mean: bulk modulus 209 GPa, shear modulus 68.4 GPa, Young's modulus 185 GPa, Poisson's ratio 0.35."]}, "run_times": {"this_calculation": ["The learned potential PET-OMat, finite-difference Hessian to precondition DFT's relaxation, 2 runs (1 atom): 1 s each on 4 vCPUs (AMD EPYC).", "VASP, AM05 relaxation in a fixed cell for the elastic constants, 2 runs (1 atom, 29×29×29 k-mesh, 1 step): 77 to 88 s each on 16 vCPUs (AMD EPYC).", "Together these used 44 vCPU-minutes."]}}